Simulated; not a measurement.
{"formula": "YMgPt4Al2", "space_group": "R-3m", "property": "Bader charges", "method": {"name": "r²SCAN, with Bader's analysis of the density", "program": "our DFT code", "known_error": "In our tests on over 100 crystals, our DFT code's and VASP's mean charges of an element differed by 0.01 e in the median, and by about 0.3 e at most, in perchlorates, where our DFT code's match a calculation with all the electrons."}, "notes": ["Sites are numbered by element in the order of the structure's list, and are given only where an element's atoms differ by 0.05 e or more.", "A Bader charge is not an oxidation state: in a salt it's usually smaller, and in an alloy it also counts how the atoms share the space.", "Our own script averages the atoms' charges, and gives any maximum of the density on a bond between two like atoms of a non-metal or metalloid to those atoms.", "Electrons between the atoms, as in an electride, count as an atom's unless the density has a maximum there.", "The values leave out spin–orbit coupling."], "values": {"mean_charges_e": {"Y": 1.87, "Mg": 1.63, "Pt": -1.89, "Al": 2.03}, "charges_of_unlike_sites_e": {"Pt1": -1.63, "Pt2": -2.15}, "mean_basin_volumes_Å3": {"Y": 14.8, "Mg": 4.6, "Pt": 26.0, "Al": 6.1}}, "structure": {"cell": {"a": 4.289, "c": 25.534}, "sites": [["Y", "3a", 0, 0, 0], ["Mg", "3b", 0, 0, 0.5], ["Pt", "6c", 0, 0, 0.1311], ["Pt", "6c", 0, 0, 0.4004], ["Al", "6c", 0, 0, 0.24]], "relaxed_in": "r²SCAN", "starting_structure": "a calculated one from the Alexandria database"}, "ground_state": {"method": "r²SCAN", "program": "our DFT code", "energy_above_hull_meV_per_atom": 84, "magnetic_order": "none"}, "run_times": {"this_property": ["Our DFT code, r²SCAN single point with Bader charges (8 atoms, 722 k-points): 20 s on 4 vCPUs (Intel Xeon)."]}}